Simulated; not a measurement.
{"material": "amorphous Hf₇₉Si₂₁ oxynitride with 7% N", "nominal_atomic_percent": {"Hf": 26.94, "N": 4.61, "O": 61.29, "Si": 7.16}, "how_its_cells_were_made": "The learned potential PET-MAD-S 1.6 cooled 6 melts of about 98 atoms (starting temperature 4100 to 4400 K) at 90 to 97 K/ps, with its pressure corrected to DFT's, to 45% of their starting temperature, and then to 300 K in a few ps. VASP, in r²SCAN+rVV10 without spin, then relaxed each glass's atoms and volume at 0 K. Springs kept the hot anions from pairing. So fast a quench leaves more disorder than a real glass has, and the composition may really crystallise or unmix.", "cell": "Number 6 of 6. One cell's values scatter about the glass's.", "atoms_in_the_cell": {"Hf": 26, "N": 4, "O": 60, "Si": 7}, "structure": {"method": "A learned potential's quench, last relaxed in r²SCAN+rVV10 by our DFT code.", "cubic_cell_side_angstrom": 10.746, "positions_angstrom": {"Hf": [[0.75, 3.76, 7.79], [5.04, 10.7, 3.43], [2.35, 2.36, 1.75], [6.63, 8.23, 9.64], [2.61, 1.54, 9.18], [7.04, 9.28, 6.43], [4.74, 4.0, 8.3], [2.1, 9.12, 3.38], [7.58, 0.09, 0.61], [6.74, 1.25, 8.47], [9.84, 1.32, 6.78], [3.92, 9.88, 6.6], [5.29, 7.36, 3.97], [2.79, 5.56, 2.8], [10.02, 0.55, 2.9], [3.63, 9.9, 0.39], [7.83, 4.43, 6.71], [5.8, 5.61, 1.09], [10.21, 8.52, 5.27], [9.99, 1.85, 9.99], [5.46, 2.33, 0.5], [2.18, 6.76, 6.52], [5.42, 3.4, 3.84], [2.8, 5.69, 10.21], [7.91, 8.39, 2.57], [1.07, 9.87, 8.03]], "N": [[7.23, 3.55, 4.99], [0.54, 1.47, 8.31], [7.26, 1.95, 10.48], [8.06, 8.38, 7.98]], "O": [[4.06, 3.34, 5.43], [7.76, 0.97, 6.29], [1.08, 1.23, 2.71], [1.36, 7.89, 5.0], [7.69, 8.71, 0.62], [0.98, 4.88, 9.73], [9.55, 3.33, 6.91], [1.17, 2.13, 10.73], [6.69, 3.23, 7.87], [6.13, 3.73, 1.84], [8.32, 9.03, 4.87], [2.52, 8.62, 7.37], [4.16, 6.96, 5.85], [4.77, 5.31, 3.5], [6.72, 10.28, 9.6], [6.71, 6.33, 10.3], [3.5, 10.21, 2.35], [3.54, 1.33, 0.35], [3.93, 6.32, 1.1], [10.66, 8.0, 7.29], [8.9, 6.12, 6.8], [4.28, 2.07, 2.74], [0.82, 5.55, 7.15], [4.8, 1.98, 9.06], [9.58, 3.79, 9.62], [3.52, 5.84, 8.31], [2.26, 3.58, 3.46], [5.96, 5.45, 7.35], [0.07, 9.42, 9.71], [5.96, 8.96, 2.86], [9.23, 1.63, 4.43], [9.6, 0.81, 0.91], [5.75, 0.39, 1.39], [9.96, 5.42, 1.03], [0.05, 9.59, 3.58], [6.72, 6.68, 2.56], [6.59, 7.21, 5.62], [2.48, 10.26, 9.57], [2.73, 3.41, 8.35], [8.84, 0.95, 8.51], [5.66, 10.74, 7.23], [8.2, 10.38, 2.58], [4.81, 8.55, 10.46], [1.66, 7.33, 10.25], [10.24, 7.99, 1.06], [1.12, 6.58, 2.51], [4.8, 4.31, 10.27], [9.42, 7.08, 3.29], [1.38, 3.04, 5.99], [2.38, 5.36, 5.0], [2.5, 4.32, 1.13], [9.62, 6.48, 9.34], [3.13, 10.24, 4.74], [2.76, 0.51, 7.36], [6.42, 1.37, 4.02], [5.39, 9.4, 5.11], [5.43, 8.21, 7.71], [10.67, 10.29, 6.25], [1.74, 9.22, 1.19], [3.41, 7.6, 3.33]], "Si": [[10.36, 6.68, 2.02], [0.73, 8.51, 0.12], [9.3, 7.24, 7.92], [2.5, 3.72, 5.08], [7.66, 1.91, 4.91], [5.47, 6.87, 6.79], [10.19, 5.21, 10.17]]}}, "density": {"method": "The volume that VASP's r²SCAN+rVV10 gave after the learned potential's quench.", "known_error": "It was 4% from the measured density (root mean square) in 45 oxide glasses and dense films.", "g_per_cm3": 7.83}, "thermal_conductivity": {"method": "Calculated by the harmonic theory of Allen and Feldman, in r²SCAN+rVV10 without spin, by our plane-wave PAW DFT code. That relaxed the cell's atoms again at its volume, to 0.003 eV/Å, and found its force constants by perturbation theory, at 500 eV and Γ. They were interpolated to 4×4×4 wavevectors, with the long-ranged forces of the Born charges. A mode's diffusivity sums its couplings to the others by the heat flux, and we gave that sum's delta function a Gaussian's standard deviation of 1.2 meV, which is four spacings of the lower half of the modes. The modes have Bose–Einstein statistics, and the structure is frozen at every temperature. Anharmonicity, the long free paths of sound waves, any electrons' heat and a film's interfaces are left out.", "known_error": "It usually reads low, and it failed its check on films. For about 55 bulk oxide glasses at room temperature, it gave a median 0.8 of the measured value, and 0.65 to 1.1 for eight in ten. About a quarter of those were measured as diffusivities, which we multiplied by our own heat capacities. For 19 oxide and nitride films the median was 0.8 too, but that range was 0.5 to 1.6, and it predicted the changes between one laboratory's films no better than assuming none. In–Zn and In–Ga–Zn oxides read 0.45 to 0.75, and no oxide of Hf or Zr could be checked. Other temperatures are nearly unchecked, and the cold values can be much lower still, as Si₃N₄'s was at 100 K.", "at_300_k_w_per_m_k": 0.7, "along_x_y_and_z_at_300_k_w_per_m_k": [0.719, 0.67, 0.711], "by_temperature_w_per_m_k": {"100 K": 0.356, "150 K": 0.479, "200 K": 0.575, "250 K": 0.647, "300 K": 0.7, "400 K": 0.769, "500 K": 0.809, "600 K": 0.834}}, "dielectric_response": {"method": "Perturbation theory in r²SCAN+rVV10 by our DFT code, on a shifted 2×2×2 mesh, with the ions' part from the harmonic modes at Γ. One soft mode can dominate that part in a cell.", "known_error": "These weren't themselves checked against measurements. In 356 oxide cells both constants were a median 2% above those of a method in VASP, whose static constant erred by about 25% against measured oxides. That one was 1.6 to 1.8 times too high for five of nine films with much La or Zr, and only 0.4 to 0.6 of the four highest measured constants, those of Nb₂O₅, SrTa₂O₆, LaLuO₃ and a bismuth borate.", "electronic_dielectric_constant": 3.98, "static_dielectric_constant": 16.4, "mean_born_charges_e": {"Hf": 4.82, "N": -2.82, "O": -2.31, "Si": 3.51}}, "run_times": ["r²SCAN+rVV10 relaxation, perturbation theory with a field and Allen–Feldman sums in our DFT code (97 atoms): 704 s on 16 vCPUs (AMD EPYC)."]}